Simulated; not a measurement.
{"formula": "SrPd4SbP2", "space_group": "P4/mmm", "property": "plasma frequency and Fermi velocity", "method": {"name": "r²SCAN", "program": "The DFT code and BoltzTraP2 26.3.1", "known_error": "In our tests on 28 metals, its plasma frequencies missed the measured ones by 13% in the median and were mostly too high, most of all in the magnets Fe and FeSn, at 1.7 and 2.6 times the measured."}, "notes": ["BoltzTraP2 interpolated the bands from 324 irreducible k-points. The sums over the Fermi surface are at 300 K, without spin–orbit coupling. The plasma frequency is Drude's, unscreened. All electrons are taken to have one mean free path λ, which isn't calculated. Correlations that make electrons heavier are left out."], "structure": {"cell": {"a": 4.311, "c": 7.91}, "sites": [["Sr", "1a", 0, 0, 0], ["Pd", "4i", 0, 0.5, 0.2975], ["Sb", "1b", 0, 0, 0.5], ["P", "2h", 0.5, 0.5, 0.1433]], "relaxed_in": "r²SCAN", "starting_structure": "a calculated one from the Alexandria database"}, "values": {"plasma_frequency_eV": 4.81, "rms_fermi_velocity_1e5_m_per_s": 6.12, "resistivity_times_mean_free_path_1e-16_ohm_m2": 13.3, "lowest_plasma_frequency_eV": 4.44, "highest_plasma_frequency_eV": 4.98, "resistivity_times_mean_free_path_along_best_axis_1e-16_ohm_m2": 12.6, "resistivity_times_mean_free_path_along_worst_axis_1e-16_ohm_m2": 15.2}, "ground_state": {"method": "r²SCAN", "program": "dft", "energy_above_hull_meV_per_atom": 39, "magnetic_order": "none"}, "notes_on_the_results": {"notes": ["The plasma frequency is 4.98 eV in the ab plane and 4.44 along c, with a root mean square of 4.81. On their own k-mesh, these sums have 0.43 states per eV and atom at the Fermi level.", "The resistivity times λ is 12.6 × 10⁻¹⁶ Ω m² in the ab plane and 15.2 along c, with a harmonic mean of 13.3."]}, "run_times": {"this_property": ["r²SCAN single point with band energies, 2 runs (8 atoms, 294 k-points): 17 s (bands at 60 k-points) and 17 s (bands at 147 k-points) on 4 vCPUs (AMD EPYC).", "r²SCAN single point with band energies, 3 runs (8 atoms, 294 k-points): from 10 s (bands at 324 k-points) to 12 s (bands at 320 k-points) on 16 vCPUs (AMD EPYC), summing to 34 s.", "BoltzTraP2, band interpolation and Boltzmann transport, 3 runs (8 atoms, 5 bands): from 5 s (60 irreducible k-points) to 7 s (324 irreducible k-points) on 4 vCPUs (AMD EPYC), summing to 17 s.", "Together these used 12 vCPU-minutes."]}}